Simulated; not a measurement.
{"formula": "Ca2Hf7O16", "space_group": "R-3", "property": "point defect", "of": {"defect": "Hf vacancy", "site": ["Hf", "18f", 0.0016, 0.3725, 0.8859]}, "method": {"name": "r²SCAN supercell at one k-point, searched from several starting structures in PBEsol, relaxed in VASP, given its energies by single points in our DFT code, corrected for its size, and set against HSE06's band edges", "program": "VASP 6.6.1 for the supercells' structures, with our DFT code for their energies, our DFT code for the band edges and the permittivity, and pydefect 0.10.1 for the correction", "known_error": "This sort of defect wasn't checked systematically, but donors' levels deeper than 0.1 eV were 0.4 eV from measured ones on average, and anion vacancies' 0.6 eV, and localised holes were up to 0.8 eV too deep; formation energies were 0.5 eV off for Schottky and Frenkel pairs, nearly all in halides, and a like calculation of neutral oxygen vacancies was 0.8 eV off. All those tests but the oxygen vacancies' had VASP's energies for the supercells, and not our DFT code's. The cells weren't relaxed again in our DFT code, which would usually change the energies only slightly. A capture's relaxation and emission peak are more sensitive to that."}, "notes": ["At a charge of −2 or above, the vacancy's holes can bond the anions around it in many ways. So further starting structures brought those anions together, or moved one towards the empty site. The most promising new structures, if any, were also relaxed in r²SCAN, and count where it finds them clearly lower. A still lower one isn't ruled out.", "The remaining notes are on the crystal's structure and ground state.", "The gap in r²SCAN is typically 20 to 30% too narrow, by our tests."], "caution": "Some of these results are doubtful; see the notes after them.", "values": {"host_band_gap_eV": 5.98, "stable_charges": null, "transition_levels": [{"charges": "+4/+3", "above_valence_band_eV": null, "below_conduction_band_eV": null}, {"charges": "+3/+2", "above_valence_band_eV": null, "below_conduction_band_eV": null}, {"charges": "+2/+1", "above_valence_band_eV": null, "below_conduction_band_eV": null}, {"charges": "+1/0", "above_valence_band_eV": 1.0, "below_conduction_band_eV": 4.98}, {"charges": "0/-3", "above_valence_band_eV": null, "below_conduction_band_eV": null}, {"charges": "-3/-4", "above_valence_band_eV": null, "below_conduction_band_eV": null}], "formation_energy_with_fermi_level_at_valence_band_top_eV": {"+4": 4.11, "+3": null, "+2": null, "+1": 4.5, "0": 5.5, "-1": 7.33, "-2": null, "-3": 10.81, "-4": null}, "formation_energy_with_fermi_level_in_mid_gap_eV": null, "growth_for_these_energies": {"favours_the_defect": "most", "chemical_potentials_from_elements_at_0_K_eV": {"Hf": -9.21}, "in_equilibrium_with": ["O₂ gas at 1000 K and 1 bar", "solid HfO₂ from the Materials Project"]}, "opposite_growth": {"chemical_potentials_from_elements_at_0_K_eV": {"Hf": -0.06}, "in_equilibrium_with": ["solid HfO₂ from the Materials Project", "solid Hf₆O (structure by analogy)"], "adds_to_formation_energy_eV": 9.14}, "unpaired_electrons": {"+4": 0, "+1": 1, "0": 2, "-3": 1, "-4": null}}, "structure": {"cell": {"a": 6.327, "c": 26.355}, "sites": [["Ca", "6c", 0, 0, 0.3333], ["Hf", "3a", 0, 0, 0], ["Hf", "18f", 0.0016, 0.3725, 0.8859], ["O", "6c", 0, 0, 0.238], ["O", "6c", 0, 0, 0.4263], ["O", "18f", 0.0076, 0.2882, 0.9596], ["O", "18f", 0.0135, 0.2876, 0.1361]], "relaxed_in": "r²SCAN", "starting_structure": "a calculated one from the Materials Project"}, "ground_state": {"method": "r²SCAN", "program": "our DFT code", "energy_above_hull_meV_per_atom": 3, "magnetic_order": "none"}, "notes_on_the_results": {"notes": ["Charges from +4 to −4 were calculated, in a supercell of 75 atoms whose images lie 9.5 Å apart. There, at one mean-value k-point, away from Γ, VASP relaxed 92 defect structures with PBEsol, and then, with r²SCAN, the best at each charge that the defect held. A relaxation stops, often at its first step in the second functional, once it is predicted to gain under 4 meV more in the first or 8 meV in the second, and that gain is counted. One that runs out of steps may have up to 50 meV left. The size correction (after Kumagai and Oba) uses a static permittivity of 18.3 to 18.9 by axis. Of two sites it is on the one that is lowest at a charge of −4, by 1.73 eV in PBEsol. Its other charges were started only there, and on another site its levels may differ.", "Aligned by the mean electrostatic potential, HSE06's valence-band top lies 0.70 eV below r²SCAN's, and its conduction-band bottom 0.42 eV above r²SCAN's, whose gap is 4.86 eV with the supercell's settings. These values leave out spin–orbit coupling, which hardly changes the ground state's gap. Unless it is said below, a deep level stays put while those edges move, so its depth changes by that edge's shift.", "The formation energies and levels are from single points in our DFT code with r²SCAN, at the same k-point, on the structures that VASP relaxed: the perfect cell's and the defect's at charges of +4, +2, +1, 0, −1, −2, −3 and −4, and also as the trapped hole distorts it. The elements' energies are our DFT code's too, as the chemical potentials are. The structures, the spins, the orbitals that decide which states count and the relaxation that follows a capture are VASP's. So are r²SCAN's own gap and band edges above, and the energy by which the perfect crystal traps a carrier, which therefore compares only roughly with the energies here. Any other structure's energy is VASP's, plus the two codes' difference at the nearest of those charges.", "The level (+3/+2) isn't settled: at a charge of +3, its electron might trap itself in so polar a crystal, and no distortion that would trap it was calculated. The charge of +1 may not be stable at all, since the state at a charge of +2 may lie lower. The level (0/−3) isn't settled, since if the localised hole comes out too deep, it comes out too near the valence band. The crossing (0/−4) doesn't depend on that, and lies 1.92 eV above the valence-band top. At the level (−3/−4) the hole is localised on a single O (one with 2 Ca and 1 Hf neighbours). Its energy is taken from the orbital that it empties, in the distorted cell with that orbital filled, since r²SCAN would spread it out, and moves with the valence-band top from r²SCAN to HSE06.", "At a charge of −4, its 7 nearest O (at first 2.02 to 2.27 Å away) move by 0.1 to 0.4 Å outwards. At a charge of 0, with two unpaired electrons and 79% of the atoms' spin on two O, one O atom nearby moves 1.3 Å, and then has 1 O at 1.26 Å. At a charge of +1, with one unpaired electron and 79% of the atoms' spin on two O, one O atom nearby moves 1.7 Å, into the empty site, and then has 2 O at 1.31 to 1.45 Å. At a charge of +4, one O atom nearby moves 1.3 Å towards the site, and then has 2 O at 1.41 to 1.53 Å, while 2 other O atoms move 0.7 to 1.0 Å, and 7 atoms have between them formed 4 O–O bonds of 1.41 to 1.53 Å. At a charge of −3 the defect has the localised hole. 75% of its orbital is on one O. The O's bond to Hf, of 1.93 Å, lengthens by 0.21 Å, and its 2 bonds to Ca, of 2.24 Å, lengthen by 0.10 Å.", "At a charge of −2 it or the atoms near it can rearrange, but the best such structure that was found misses being stable by 0.68 eV where it comes nearest: one O atom nearby moves 1.7 Å, and then has 1 O at 1.52 Å.", "These energies put the crystal 3 meV per atom above its competing phases of other formulas, which is within the functional's error, so it is taken as level with them, which narrows the chemical potentials' range or fixes them.", "States at a charge of +3 and +2 aren't counted, since this method can't put a further, loosely held hole on the same footing as the trapped first one.", "There is only a bound on the energy at a charge of +3 and +2, so the levels on either side aren't settled. With the Fermi level at the conduction-band bottom, Ca on Hf's site and a distant vacancy of Ca together cost 1.5 eV less by VASP, so there this vacancy may turn into such a pair. By this method a hole also traps itself in the perfect crystal, by 0.66 eV, so no more than the rest of its depth binds it to the defect.", "These numbers aren't settled, and are only for information. Counted from the valence-band top, the runs put the level (+4/+1) at 0.13 eV and the level (0/−3) at 1.77 eV.", "O₂ is taken as no richer than at 1000 K and 1 bar, and all else is at 0 K. With the Fermi level near enough to the conduction-band bottom its energy is below zero, so it would form until it had pushed the Fermi level back.", "The size correction reaches 2.4 eV, so the energy at a charge of −4 is less sure. Each charge's spin was chosen at a k-point that splits degenerate levels, and in PBEsol unless another came close there, so a higher one may be the true one. Only the nearest neighbours are listed, so longer bonds may be left out. HSE06 often makes so wide a gap too narrow, by a few tenths of an eV or, in the widest, by over 2 eV, so levels may lie further from one edge or both than is given, and one just inside the true gap may be missed. The edges' error also passes into the formation energies of charged states, and of those with a shallow or localised carrier.", "Separate calculations, on this crystal or similar ones, suggest that, at a charge of +3, +2, −2 or −4, the vacancy may have a lower structure than this search found, in which an atom of another element has left its own site for the empty one. So the values that this is estimated to change most aren't given, and others may be off by some tenths of an eV. The other values and notes are for the structures that were found, which may persist behind a barrier that wasn't calculated."]}, "run_times": {"this_property": ["Our DFT code, r²SCAN single point, 12 runs: from 12 s (25 atoms, 32 k-points) to 2.1 min (74 atoms, 1 k-point, spin-polarised, charged cell) on 4 vCPUs (Intel Xeon), summing to 12 min.", "Our DFT code, HSE06 single point with band energies (25 atoms, 25 k-points, bands at 2 k-points): 86 s on 16 vCPUs (AMD EPYC).", "Our DFT code, r²SCAN single point with band energies (25 atoms, 81 k-points, bands at 4 k-points): 24 s on 4 vCPUs (Intel Xeon 6975P-C).", "Our DFT code, r²SCAN DFPT Γ-point phonons, permittivity and Born charges with their ground state (25 atoms, 32 k-points, further k-points of its own for the field's response): 3.0 min on 4 vCPUs (AMD EPYC 9R45).", "pydefect, finite-size charge corrections, 91 runs: 2 to 5 s each on 4 vCPUs, summing to 3.8 min.", "Our DFT code, r²SCAN single point with band energies (25 atoms, 81 k-points, bands at 13 k-points): 38 s on 4 vCPUs (Intel Xeon).", "Its runs, timed or not, include those on the perfect crystal, and any on an element, but not those behind its hull of competing phases."]}}